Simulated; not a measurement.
{"formula": "Hf2VCr3", "space_group": "R-3m", "property": "relaxed structure and formation energy", "method": {"name": "r²SCAN", "program": "dft", "known_error": "On magnetic metals in our tests, it missed measured formation enthalpies by 0.08 eV per atom and volumes by 2% on average."}, "notes": ["A learned potential took the relaxation's first steps, and DFT finished it. No distortion of lower symmetry was looked for, except any that an order of spins or orbitals brings, so the crystal may be unstable against one.", "The values with spin–orbit coupling rest on a further run, with no atom moved and the spins started along c. All the others leave it out.", "The hull is built from a list of measured and predicted phases of these elements, in the same method. Most of those were relaxed by a learned potential and then loosely by DFT, which in a few left the potential's cell as it was.", "In our tests the cohesive energies of 22 transition metals missed by 0.4 eV per atom on average, and a compound carries its elements' errors in proportion.", "The states at the Fermi level are averaged over about 0.1 eV.", "Our list of phases has no other structure of this formula, so none was compared.", "r²SCAN puts the magnetic metals Cr, Fe and Co too low in energy beside many of their compounds, so one that has been made can seem unstable, most of all where that element is among its competing phases. In our tests, the formation energies of CoSb, Co₂P, Zr₂Co, HfCo₂, FeGe, FeSi and Cr₃Si lay about 0.1 to 0.2 eV per atom above measured ones, but those of Pt's alloys with Cr or Fe (CrPt₃, FePt, FePt₃ and Fe₃Pt) lay about as far below.", "r²SCAN can give a metal moments that are too large, or that the real one lacks, and can choose the wrong order."], "caution": "Some of these results are doubtful; see the notes after them.", "structure": {"cell": {"a": 5.082, "c": 12.502}, "sites": [["Hf", "6c", 0, 0, 0.3754], ["V", "3a", 0, 0, 0], ["Cr", "9d", 0.5, 0, 0.5]], "relaxed_in": "r²SCAN", "before_relaxation": {"source": "a calculated one from the Alexandria database", "space_group": "R-3m", "cell": {"a": 5.028, "c": 12.503}, "sites": [["Hf", "6c", 0, 0, 0.3758], ["V", "3a", 0, 0, 0], ["Cr", "9d", 0.5, 0, 0.5]]}}, "values": {"formation_energy_eV_per_atom": 0.055, "energy_above_hull_meV_per_atom": 55, "cohesive_energy_eV_per_atom": 4.59, "band_gap_eV": 0.0, "states_at_fermi_level_per_eV_per_atom": 0.77, "unenhanced_sommerfeld_coefficient_mJ_per_K2_per_mol_of_atoms": 1.82, "density_g_per_cm3": 10.04, "volume_Å3_per_atom": 15.54, "magnetic_order": "ferrimagnetic", "kind_of_order_is_decided_in_this_method": true, "net_moment_μB_per_formula_unit": 0.01, "formation_energy_with_spin_orbit_eV_per_atom": 0.049, "band_gap_with_spin_orbit_eV": 0.0, "states_at_fermi_level_with_spin_orbit_per_eV_per_atom": 0.75, "dimensions_of_bonding": 3, "is_polar": false, "nearest_neighbours_Å": {"Cr–Cr": 2.54, "V–Cr": 2.55, "Hf–Cr": 2.98}, "neighbours": {"Hf": "9 Cr (6 at 2.98 and 3 at 2.99 Å), 3 V at 2.98 Å and 4 Hf at 3.12 Å", "V": "6 Cr at 2.55 Å and 6 Hf at 2.98 Å [icosahedron]", "Cr": "4 Cr at 2.54 Å, 2 V at 2.55 Å and 6 Hf (4 at 2.98 and 2 at 2.99 Å) [icosahedron]"}, "lowest_mixture_of_other_formulas": [{"formula": "Cr", "share_of_atoms": 0.5}, {"formula": "Hf", "share_of_atoms": 0.333}, {"formula": "V", "share_of_atoms": 0.167}], "energy_above_that_mixture_meV_per_atom": 55}, "notes_on_the_results": {"notes": ["The formation energy is relative to hcp Hf, bcc V and antiferromagnetic bcc Cr.", "The relaxed crystal is itself among the listed phases, one from Alexandria.", "In its magnetic order, a distortion strains the crystal by up to 2.4%, which is averaged out in the structure that is given."]}, "run_times": {"relaxation_and_ground_state": ["The learned potential PET-OMat, first guess at the structure, which DFT may not use (6 atoms): 9 s on 4 vCPUs (AMD EPYC).", "r²SCAN single point, 16 runs: from 14 s (6 atoms, 8×8×8 k-mesh, light settings) to 11 min (12 atoms, 256 k-points, spin-polarised, light settings) on 4 vCPUs, summing to 34 min.", "r²SCAN single point, 11 runs (spin-polarised): from 25 s to 72 s (both of those: 12 atoms, 256 k-points, light settings) on 16 vCPUs, summing to 10 min.", "r²SCAN relaxation, 4 runs (6 atoms, spin-polarised): from 20 s (432 k-points, 6 steps) to 4.2 min (7×7×7 k-mesh, 11 steps) on 16 vCPUs (AMD EPYC), summing to 7.6 min.", "r²SCAN single point with band energies (6 atoms, 945 k-points, bands at 629 k-points, spin-polarised): 74 s on 16 vCPUs (Intel Xeon).", "r²SCAN single point with density of states (6 atoms, 192 k-points, 1,536-point k-mesh for the density of states, spin-polarised): 18 s on 16 vCPUs (AMD EPYC).", "r²SCAN+SOC single point with density of states (6 atoms, 192 k-points, 1,536-point k-mesh for the density of states): 85 s on 16 vCPUs (AMD EPYC).", "Together these used 7.9 vCPU-hours."]}}